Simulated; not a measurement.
{"formula": "NiSeO3", "space_group": "Pnma", "property": "band gap", "method": {"name": "HSE06, without phonons or spin–orbit coupling", "program": "dft", "known_error": "In our tests on 44 magnetic insulators of 3d metals, HSE06 missed the measured gap, mostly an edge of absorption, by 0.7 eV on average, and was usually too wide."}, "notes": ["HSE06's band edges were sought on its k-mesh, at points where the ground state's bands lie at or near their edges, and where its own levels pointed to a narrower gap. So a place that symmetry doesn't fix is usually taken from those bands, and is only rough.", "Excitations within a partly filled d shell can absorb light far below this gap.", "Coordinates of k are in the reciprocal axes of the conventional cell.", "The remaining notes are on the crystal's structure and ground state.", "A real form can lie above another if it is made at high pressure or temperature. DFT can also misrank two forms, as r²SCAN puts rutile above anatase, and hcp Co above bcc.", "r²SCAN+U can choose the wrong magnetic order, or give one to a crystal that really has none."], "values": {"band_gap_eV": 4.43, "gap_type": "indirect", "valence_top_at": "near k = (0, 0.25, 0.06)", "conduction_bottom_at": "zone-boundary point k = (0, 0.5, 0.5)", "least_direct_gap_eV": 4.47, "least_direct_gap_at": "near k = (0, 0.17, 0)", "sizes_of_the_largest_moments_within_atomic_spheres_μB": {"Ni": 1.73}}, "measured": ["Measured: ordered moment 2.11 μB (for Ni, 2.3 K, neutron powder diffraction).", "Measured: ordered moment 2.11 μB (perovskite, for Ni, 2.3 K, neutron powder diffraction)."], "structure": {"cell": {"a": 5.903, "b": 7.548, "c": 4.949}, "sites": [["Ni", "4a", 0, 0, 0], ["Se", "4c", 0.0212, 0.25, 0.4805], ["O", "4c", 0.0719, 0.25, 0.8237], ["O", "8d", 0.183, 0.0753, 0.361]], "relaxed_in": "r²SCAN+U (U = 2.4 eV on Ni)", "starting_structure": "a calculated one from the Materials Project"}, "ground_state": {"method": "r²SCAN+U", "program": "dft", "energy_above_hull_meV_per_atom": 17, "band_gap_eV": 3.38, "magnetic_order": "antiferromagnetic"}, "notes_on_the_results": {"notes": ["The remaining notes are on the crystal's structure and ground state.", "The crystal lies 17 meV per atom above another structure of this formula, one from the Materials Project in space group C2/c."]}, "run_times": {"this_property": ["HSE06 single point with band energies (20 atoms, 24 k-points, bands at 3 k-points, spin-polarised): 46 s on 16 vCPUs (AMD EPYC)."]}}